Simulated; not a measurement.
{"formula": "BaOs2P2", "space_group": "I4/mmm", "property": "surface energy and work function", "of": {"face": "(1 0 3)", "termination": "Os, with P at 0.63 Å beneath it as cut"}, "method": {"name": "r²SCAN on a slab", "program": "dft", "known_error": "In our r²SCAN tests, work functions were 0.2 eV too low on average and up to 0.7 (37 faces of 16 crystals), and five elements' mean surface energies within 21% of measurement; compounds' are untested."}, "notes": ["The surface stress is rough: in our test on one face of a metal, it went from 0.8 to 1.9 N/m with the mesh and the thickness.", "The cut breaks 11.4 Ba–P (3.45 Å), 5.7 Os–Os (2.87 Å) and 5.7 Os–P (2.33 Å) bonds per nm², for the two new faces together.", "The slab is bare and stoichiometric. A learned potential (PET-OMat) chose its cut and starting positions, from which r²SCAN relaxed it. A reconstruction may have been missed, and no other thickness was tried.", "The values leave out spin–orbit coupling."], "caution": "Some of these results are doubtful; see the notes after them.", "values": {"surface_energy_J_per_m2": 1.37, "work_function_eV": 3.93, "tensile_surface_stress_averaged_over_directions_N_per_m": 1.1, "outer_atoms_move_out_from_slab_middle_A": {"Os": -0.18}}, "structure": {"cell": {"a": 4.052, "c": 12.276}, "sites": [["Ba", "2a", 0, 0, 0], ["Os", "4d", 0, 0.5, 0.25], ["P", "4e", 0, 0, 0.3435]], "relaxed_in": "r²SCAN", "starting_structure": "a calculated one from the Materials Project", "slab": {"atoms": 25, "thickness_A": 14.4, "surface_cell": {"a": 4.05, "b": 8.87, "gamma": 103.2}}}, "ground_state": {"method": "r²SCAN", "program": "dft", "energy_above_hull_meV_per_atom": 0, "magnetic_order": "none"}, "notes_on_the_results": {"notes": ["Those differ slightly, which adds to the error of any difference between the runs, and can by itself fail a check."]}, "run_times": {"this_property": ["The learned potential PET-OMat, first guess at the structure, which DFT may not use (5 atoms): 8 s on 4 vCPUs (Intel Xeon).", "The learned potential PET-OMat, screening and relaxations of candidate slabs, 3 runs (at most 112 atoms): from 28 s (1 face) to 96 s (12 faces) on 16 vCPUs (AMD EPYC), summing to 2.6 min.", "r²SCAN relaxation in a fixed cell, 4 runs (cell with vacuum): from 19 s (20 atoms, 81 k-points, 5 steps) to 2.8 min (40 atoms, 30 k-points, 7 steps) on 16 vCPUs, summing to 4.6 min.", "r²SCAN single point (30 atoms, 100 k-points, cell with vacuum): 2.1 min on 16 vCPUs (Intel Xeon).", "r²SCAN single point, 5 runs: from 17 s (10 atoms, 1,100 k-points) to 68 s (25 atoms, 98 k-points, cell with vacuum) on 16 vCPUs, summing to 3.3 min.", "r²SCAN single point, 2 runs (5 atoms): 47 s (1,904 k-points) and 54 s (2,254 k-points) on 4 vCPUs (Intel Xeon).", "Together these used 3.5 vCPU-hours.", "These runs were for 4 cuts of its faces together."]}}